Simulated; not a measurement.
{"formula": "Cu4ZrTe4", "space_group": "I-42m", "property": "band gap", "method": {"name": "HSE06, without phonons or spin–orbit coupling, but for the values that name the coupling", "program": "dft", "known_error": "In our tests on nine compounds of Cu with an early transition metal, HSE06 was usually too wide, by 0.3 eV on average, and in two such oxides of Ag it was within 0.25."}, "notes": ["HSE06's band edges were sought on its k-mesh, at points where the ground state's bands lie at or near their edges, and where its own levels pointed to a narrower gap. So a place that symmetry doesn't fix is usually taken from those bands, and is only rough.", "The change that spin–orbit coupling makes to the gap is from HSE06 made self-consistent with it.", "Coordinates of k are in the reciprocal axes of the conventional cell."], "values": {"band_gap_eV": 1.94, "gap_type": "indirect", "valence_top_at": "Γ", "conduction_bottom_at": "zone-boundary point k = (0, 0, 1)", "least_direct_gap_eV": 2.18, "least_direct_gap_at": "near k = (0, 0, 0.4)", "band_gap_with_spin_orbit_eV": 1.84, "least_direct_gap_with_spin_orbit_eV": 2.08}, "structure": {"cell": {"a": 5.987, "c": 12.25}, "sites": [["Cu", "4c", 0, 0.5, 0], ["Cu", "4e", 0, 0, 0.2343], ["Zr", "2a", 0, 0, 0], ["Te", "8i", 0.2355, 0.2355, 0.3716]], "relaxed_in": "r²SCAN+rVV10", "starting_structure": "a calculated one from the Alexandria database"}, "ground_state": {"method": "r²SCAN+rVV10", "program": "dft", "energy_above_hull_meV_per_atom": 58, "band_gap_eV": 1.31, "band_gap_with_spin_orbit_eV": 1.24, "magnetic_order": "none"}, "run_times": {"this_property": ["HSE06 single point with band energies, 2 runs (9 atoms): 11 s (16 k-points, bands at 1 k-point) and 55 s (75 k-points, bands at 7 k-points) on 16 vCPUs (AMD EPYC).", "HSE06+SOC single point with band energies (9 atoms, 16 k-points, bands at 1 k-point): 2.0 min on 16 vCPUs (AMD EPYC).", "Together these used 50 vCPU-minutes."]}}